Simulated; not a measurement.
{"series": "A molecule breaks one of a surface atom's bonds (the etchant: HF; the proton's relay: HF; the surface: α-quartz SiO₂(0001) with 9.7 geminal silanols per nm²; the site: 1; the atom's end groups at first: F₂; the kind of bond: one to the solid; the earlier steps' gas: HF)", "what_changes": "the number of earlier steps on that atom", "about": "These values are gathered from the members' own records, and the series may have further members that aren't given here. A pair of members is compared in the methods that have both. The methods disagree on it if two put it in opposite orders, each by more than any stated margin, and it's otherwise too close to tell if one is within that margin. Signs are counted likewise. A percentage is null where the mean size is within the margin. Agreement between methods doesn't show that they're right.", "quantities": [{"quantity": "the barrier from the lowest earlier minimum on the surface to the saddle, in eV", "methods_and_checks": [{"for": ["0, (*O)₂SiF₂, bond to *O (a back bond)"], "about": "Plane-wave PAW DFT on slabs in the DFT code, with no zero-point terms. A learned potential proposed the structures, r²SCAN+rVV10 converged them, and any other method is a single point on those. Where 17 saddles from the same search were set against experiments, mostly for small molecules on silicon and metals, r²SCAN+rVV10's energy from the gas was off by 0.38 eV on average (70% of their mean size), and too low in 16. Against seven measured activation energies of eliminations from silanes, halodisilanes and germanes in the gas, r²SCAN+rVV10 with zero-point terms was off by 0.18 eV on average (8%), and missed our mark on the changes between like reactions (0.28 eV off, or about 100% of their mean size). On those molecules ωB97M-V (7%) and CCSD(T) (5%) met our marks. The highest step of one atom's removal didn't predict the measured activation energies of eight whole etches of Si and SiO₂, and missed our mark. Three of those, all by halogens or their atoms, had a stage for which no path to a stable product was found, and the other five were off by 0.8 eV on average (about 80%). RPBE has no dispersion term, so can put a state that dispersion binds, as it does a large adsorbed molecule, far too high. The methods' agreement is therefore also counted without it. A value “on a cluster” is a hybrid's on the slab, corrected to the named method on a cluster that is cut from it, and so isn't independent of that hybrid's."}, {"for": ["1, (*O)SiF₃, bond to *O (a back bond)"], "about": "Plane-wave PAW DFT on slabs in the DFT code, with no zero-point terms. A learned potential proposed the structures, r²SCAN+rVV10 converged them, and any other method is a single point on those. Where 17 saddles from the same search were set against experiments, mostly for small molecules on silicon and metals, r²SCAN+rVV10's energy from the gas was off by 0.38 eV on average (70% of their mean size), and too low in 16. Against seven measured activation energies of eliminations from silanes, halodisilanes and germanes in the gas, r²SCAN+rVV10 with zero-point terms was off by 0.18 eV on average (8%), and missed our mark on the changes between like reactions (0.28 eV off, or about 100% of their mean size). On those molecules ωB97M-V (7%) and CCSD(T) (5%) met our marks. The highest step of one atom's removal didn't predict the measured activation energies of eight whole etches of Si and SiO₂, and missed our mark. Three of those, all by halogens or their atoms, had a stage for which no path to a stable product was found, and the other five were off by 0.8 eV on average (about 80%). RPBE has no dispersion term, so can put a state that dispersion binds, as it does a large adsorbed molecule, far too high. The methods' agreement is therefore also counted without it."}], "members": [{"member": "0, (*O)₂SiF₂, bond to *O (a back bond)", "note": "A proton is held on the way by the surface's own O, so the surface helps this path as a base or a relay would. ", "r²SCAN+rVV10": 0.79, "CCSD(T) on a cluster": 1.05, "HSE06-D3(BJ)": 1.02, "rev-vdW-DF2": 0.92, "RPBE": 1.43, "ωB97M-V": 0.88}, {"member": "1, (*O)SiF₃, bond to *O (a back bond)", "note": "Its own record lists a doubt. Its path starts after some of the surface's atoms have changed their bonds, whose barrier wasn't calculated.", "r²SCAN+rVV10": 0.81, "HSE06-D3(BJ)": 0.96, "rev-vdW-DF2": 0.88, "RPBE": 1.24, "ωB97M-V": 0.98}], "agreement": {"margin": 0.03, "all methods but CCSD(T) on a cluster and RPBE": {"on_each_member's_sign": {"agree": 2, "disagree": 0}, "on_each_pair's_order": {"agree": 0, "disagree": 1}}, "all methods": {"on_each_member's_sign": {"agree": 2, "disagree": 0}, "on_each_pair's_order": {"agree": 0, "disagree": 1}}, "HSE06-D3(BJ) against r²SCAN+rVV10": {"on_each_member's_sign": {"agree": 2, "disagree": 0}, "on_each_pair's_order": {"agree": 0, "disagree": 0, "too_close_to_tell": 1}, "mean_difference": 0.19, "mean_absolute_difference_as_percent_of_the_mean_size": 23.7, "mean_absolute_difference_in_changes_between_members_as_percent_of_their_mean_size": null}, "rev-vdW-DF2 against r²SCAN+rVV10": {"on_each_member's_sign": {"agree": 2, "disagree": 0}, "on_each_pair's_order": {"agree": 0, "disagree": 0, "too_close_to_tell": 1}, "mean_difference": 0.1, "mean_absolute_difference_as_percent_of_the_mean_size": 12.5, "mean_absolute_difference_in_changes_between_members_as_percent_of_their_mean_size": null}, "ωB97M-V against r²SCAN+rVV10": {"on_each_member's_sign": {"agree": 2, "disagree": 0}, "on_each_pair's_order": {"agree": 0, "disagree": 0, "too_close_to_tell": 1}, "mean_difference": 0.13, "mean_absolute_difference_as_percent_of_the_mean_size": 16.2, "mean_absolute_difference_in_changes_between_members_as_percent_of_their_mean_size": null}, "RPBE against r²SCAN+rVV10": {"on_each_member's_sign": {"agree": 2, "disagree": 0}, "on_each_pair's_order": {"agree": 0, "disagree": 0, "too_close_to_tell": 1}, "mean_difference": 0.535, "mean_absolute_difference_as_percent_of_the_mean_size": 66.9, "mean_absolute_difference_in_changes_between_members_as_percent_of_their_mean_size": null}}}, {"quantity": "the largest rise on the whole way from the reactants to the products, any desorption included, in eV", "methods_and_checks": [{"for": ["0, (*O)₂SiF₂, bond to *O (a back bond)"], "about": "Plane-wave PAW DFT on slabs in the DFT code, with no zero-point terms. A learned potential proposed the structures, r²SCAN+rVV10 converged them, and any other method is a single point on those. Where 17 saddles from the same search were set against experiments, mostly for small molecules on silicon and metals, r²SCAN+rVV10's energy from the gas was off by 0.38 eV on average (70% of their mean size), and too low in 16. Against seven measured activation energies of eliminations from silanes, halodisilanes and germanes in the gas, r²SCAN+rVV10 with zero-point terms was off by 0.18 eV on average (8%), and missed our mark on the changes between like reactions (0.28 eV off, or about 100% of their mean size). On those molecules ωB97M-V (7%) and CCSD(T) (5%) met our marks. The highest step of one atom's removal didn't predict the measured activation energies of eight whole etches of Si and SiO₂, and missed our mark. Three of those, all by halogens or their atoms, had a stage for which no path to a stable product was found, and the other five were off by 0.8 eV on average (about 80%). RPBE has no dispersion term, so can put a state that dispersion binds, as it does a large adsorbed molecule, far too high. The methods' agreement is therefore also counted without it. A value “on a cluster” is a hybrid's on the slab, corrected to the named method on a cluster that is cut from it, and so isn't independent of that hybrid's."}, {"for": ["1, (*O)SiF₃, bond to *O (a back bond)"], "about": "Plane-wave PAW DFT on slabs in the DFT code, with no zero-point terms. A learned potential proposed the structures, r²SCAN+rVV10 converged them, and any other method is a single point on those. Where 17 saddles from the same search were set against experiments, mostly for small molecules on silicon and metals, r²SCAN+rVV10's energy from the gas was off by 0.38 eV on average (70% of their mean size), and too low in 16. Against seven measured activation energies of eliminations from silanes, halodisilanes and germanes in the gas, r²SCAN+rVV10 with zero-point terms was off by 0.18 eV on average (8%), and missed our mark on the changes between like reactions (0.28 eV off, or about 100% of their mean size). On those molecules ωB97M-V (7%) and CCSD(T) (5%) met our marks. The highest step of one atom's removal didn't predict the measured activation energies of eight whole etches of Si and SiO₂, and missed our mark. Three of those, all by halogens or their atoms, had a stage for which no path to a stable product was found, and the other five were off by 0.8 eV on average (about 80%). RPBE has no dispersion term, so can put a state that dispersion binds, as it does a large adsorbed molecule, far too high. The methods' agreement is therefore also counted without it."}], "members": [{"member": "0, (*O)₂SiF₂, bond to *O (a back bond)", "note": "A proton is held on the way by the surface's own O, so the surface helps this path as a base or a relay would. ", "r²SCAN+rVV10": 0.79, "CCSD(T) on a cluster": 1.05, "HSE06-D3(BJ)": 1.02, "rev-vdW-DF2": 0.92, "RPBE": 1.43, "ωB97M-V": 0.88}, {"member": "1, (*O)SiF₃, bond to *O (a back bond)", "note": "Its own record lists a doubt. Its path starts after some of the surface's atoms have changed their bonds, whose barrier wasn't calculated. It includes the relay's own desorption.", "r²SCAN+rVV10": 0.96, "HSE06-D3(BJ)": 0.96, "rev-vdW-DF2": 0.88, "RPBE": 1.24, "ωB97M-V": 0.98}], "agreement": {"margin": 0.03, "all methods but CCSD(T) on a cluster and RPBE": {"on_each_member's_sign": {"agree": 2, "disagree": 0}, "on_each_pair's_order": {"agree": 0, "disagree": 1}}, "all methods": {"on_each_member's_sign": {"agree": 2, "disagree": 0}, "on_each_pair's_order": {"agree": 0, "disagree": 1}}, "HSE06-D3(BJ) against r²SCAN+rVV10": {"on_each_member's_sign": {"agree": 2, "disagree": 0}, "on_each_pair's_order": {"agree": 0, "disagree": 1}, "mean_difference": 0.115, "mean_absolute_difference_as_percent_of_the_mean_size": 13.1, "mean_absolute_difference_in_changes_between_members_as_percent_of_their_mean_size": 135.3}, "rev-vdW-DF2 against r²SCAN+rVV10": {"on_each_member's_sign": {"agree": 2, "disagree": 0}, "on_each_pair's_order": {"agree": 0, "disagree": 1}, "mean_difference": 0.025, "mean_absolute_difference_as_percent_of_the_mean_size": 12.0, "mean_absolute_difference_in_changes_between_members_as_percent_of_their_mean_size": 123.5}, "ωB97M-V against r²SCAN+rVV10": {"on_each_member's_sign": {"agree": 2, "disagree": 0}, "on_each_pair's_order": {"agree": 1, "disagree": 0}, "mean_difference": 0.055, "mean_absolute_difference_as_percent_of_the_mean_size": 6.3, "mean_absolute_difference_in_changes_between_members_as_percent_of_their_mean_size": 41.2}, "RPBE against r²SCAN+rVV10": {"on_each_member's_sign": {"agree": 2, "disagree": 0}, "on_each_pair's_order": {"agree": 0, "disagree": 1}, "mean_difference": 0.46, "mean_absolute_difference_as_percent_of_the_mean_size": 52.6, "mean_absolute_difference_in_changes_between_members_as_percent_of_their_mean_size": 211.8}}}, {"quantity": "the saddle's energy from the gas, in eV", "methods_and_checks": [{"for": ["0, (*O)₂SiF₂, bond to *O (a back bond)"], "about": "Plane-wave PAW DFT on slabs in the DFT code, with no zero-point terms. A learned potential proposed the structures, r²SCAN+rVV10 converged them, and any other method is a single point on those. Where 17 saddles from the same search were set against experiments, mostly for small molecules on silicon and metals, r²SCAN+rVV10's energy from the gas was off by 0.38 eV on average (70% of their mean size), and too low in 16. Against seven measured activation energies of eliminations from silanes, halodisilanes and germanes in the gas, r²SCAN+rVV10 with zero-point terms was off by 0.18 eV on average (8%), and missed our mark on the changes between like reactions (0.28 eV off, or about 100% of their mean size). On those molecules ωB97M-V (7%) and CCSD(T) (5%) met our marks. The highest step of one atom's removal didn't predict the measured activation energies of eight whole etches of Si and SiO₂, and missed our mark. Three of those, all by halogens or their atoms, had a stage for which no path to a stable product was found, and the other five were off by 0.8 eV on average (about 80%). RPBE has no dispersion term, so can put a state that dispersion binds, as it does a large adsorbed molecule, far too high. The methods' agreement is therefore also counted without it. A value “on a cluster” is a hybrid's on the slab, corrected to the named method on a cluster that is cut from it, and so isn't independent of that hybrid's."}, {"for": ["1, (*O)SiF₃, bond to *O (a back bond)"], "about": "Plane-wave PAW DFT on slabs in the DFT code, with no zero-point terms. A learned potential proposed the structures, r²SCAN+rVV10 converged them, and any other method is a single point on those. Where 17 saddles from the same search were set against experiments, mostly for small molecules on silicon and metals, r²SCAN+rVV10's energy from the gas was off by 0.38 eV on average (70% of their mean size), and too low in 16. Against seven measured activation energies of eliminations from silanes, halodisilanes and germanes in the gas, r²SCAN+rVV10 with zero-point terms was off by 0.18 eV on average (8%), and missed our mark on the changes between like reactions (0.28 eV off, or about 100% of their mean size). On those molecules ωB97M-V (7%) and CCSD(T) (5%) met our marks. The highest step of one atom's removal didn't predict the measured activation energies of eight whole etches of Si and SiO₂, and missed our mark. Three of those, all by halogens or their atoms, had a stage for which no path to a stable product was found, and the other five were off by 0.8 eV on average (about 80%). RPBE has no dispersion term, so can put a state that dispersion binds, as it does a large adsorbed molecule, far too high. The methods' agreement is therefore also counted without it."}], "members": [{"member": "0, (*O)₂SiF₂, bond to *O (a back bond)", "note": "A proton is held on the way by the surface's own O, so the surface helps this path as a base or a relay would. ", "r²SCAN+rVV10": -0.41, "CCSD(T) on a cluster": 0.06, "HSE06-D3(BJ)": -0.08, "rev-vdW-DF2": -0.19, "RPBE": 0.75, "ωB97M-V": -0.15}, {"member": "1, (*O)SiF₃, bond to *O (a back bond)", "note": "Its own record lists a doubt. Its path starts after some of the surface's atoms have changed their bonds, whose barrier wasn't calculated.", "r²SCAN+rVV10": -0.36, "HSE06-D3(BJ)": -0.04, "rev-vdW-DF2": -0.13, "RPBE": 0.91, "ωB97M-V": 0.01}], "agreement": {"margin": 0.03, "all methods but CCSD(T) on a cluster and RPBE": {"on_each_member's_sign": {"agree": 1, "disagree": 0, "too_close_to_tell": 1}, "on_each_pair's_order": {"agree": 1, "disagree": 0}}, "all methods": {"on_each_member's_sign": {"agree": 0, "disagree": 2}, "on_each_pair's_order": {"agree": 1, "disagree": 0}}, "HSE06-D3(BJ) against r²SCAN+rVV10": {"on_each_member's_sign": {"agree": 2, "disagree": 0}, "on_each_pair's_order": {"agree": 1, "disagree": 0}, "mean_difference": 0.325, "mean_absolute_difference_as_percent_of_the_mean_size": 84.4, "mean_absolute_difference_in_changes_between_members_as_percent_of_their_mean_size": 20.0}, "rev-vdW-DF2 against r²SCAN+rVV10": {"on_each_member's_sign": {"agree": 2, "disagree": 0}, "on_each_pair's_order": {"agree": 1, "disagree": 0}, "mean_difference": 0.225, "mean_absolute_difference_as_percent_of_the_mean_size": 58.4, "mean_absolute_difference_in_changes_between_members_as_percent_of_their_mean_size": 20.0}, "ωB97M-V against r²SCAN+rVV10": {"on_each_member's_sign": {"agree": 1, "disagree": 0, "too_close_to_tell": 1}, "on_each_pair's_order": {"agree": 1, "disagree": 0}, "mean_difference": 0.315, "mean_absolute_difference_as_percent_of_the_mean_size": 81.8, "mean_absolute_difference_in_changes_between_members_as_percent_of_their_mean_size": 220.0}, "RPBE against r²SCAN+rVV10": {"on_each_member's_sign": {"agree": 0, "disagree": 2}, "on_each_pair's_order": {"agree": 1, "disagree": 0}, "mean_difference": 1.21, "mean_absolute_difference_as_percent_of_the_mean_size": 315.6, "mean_absolute_difference_in_changes_between_members_as_percent_of_their_mean_size": 220.0}}}, {"quantity": "the adsorption energy, in eV", "methods_and_checks": [{"for": ["0, (*O)₂SiF₂, bond to *O (a back bond)"], "about": "Plane-wave PAW DFT on slabs in the DFT code, with no zero-point terms. A learned potential proposed the structures, r²SCAN+rVV10 converged them, and any other method is a single point on those. Where 17 saddles from the same search were set against experiments, mostly for small molecules on silicon and metals, r²SCAN+rVV10's energy from the gas was off by 0.38 eV on average (70% of their mean size), and too low in 16. Against seven measured activation energies of eliminations from silanes, halodisilanes and germanes in the gas, r²SCAN+rVV10 with zero-point terms was off by 0.18 eV on average (8%), and missed our mark on the changes between like reactions (0.28 eV off, or about 100% of their mean size). On those molecules ωB97M-V (7%) and CCSD(T) (5%) met our marks. The highest step of one atom's removal didn't predict the measured activation energies of eight whole etches of Si and SiO₂, and missed our mark. Three of those, all by halogens or their atoms, had a stage for which no path to a stable product was found, and the other five were off by 0.8 eV on average (about 80%). RPBE has no dispersion term, so can put a state that dispersion binds, as it does a large adsorbed molecule, far too high. The methods' agreement is therefore also counted without it. A value “on a cluster” is a hybrid's on the slab, corrected to the named method on a cluster that is cut from it, and so isn't independent of that hybrid's."}, {"for": ["1, (*O)SiF₃, bond to *O (a back bond)"], "about": "Plane-wave PAW DFT on slabs in the DFT code, with no zero-point terms. A learned potential proposed the structures, r²SCAN+rVV10 converged them, and any other method is a single point on those. Where 17 saddles from the same search were set against experiments, mostly for small molecules on silicon and metals, r²SCAN+rVV10's energy from the gas was off by 0.38 eV on average (70% of their mean size), and too low in 16. Against seven measured activation energies of eliminations from silanes, halodisilanes and germanes in the gas, r²SCAN+rVV10 with zero-point terms was off by 0.18 eV on average (8%), and missed our mark on the changes between like reactions (0.28 eV off, or about 100% of their mean size). On those molecules ωB97M-V (7%) and CCSD(T) (5%) met our marks. The highest step of one atom's removal didn't predict the measured activation energies of eight whole etches of Si and SiO₂, and missed our mark. Three of those, all by halogens or their atoms, had a stage for which no path to a stable product was found, and the other five were off by 0.8 eV on average (about 80%). RPBE has no dispersion term, so can put a state that dispersion binds, as it does a large adsorbed molecule, far too high. The methods' agreement is therefore also counted without it."}], "members": [{"member": "0, (*O)₂SiF₂, bond to *O (a back bond)", "r²SCAN+rVV10": -1.21, "CCSD(T) on a cluster": -0.99, "HSE06-D3(BJ)": -1.1, "rev-vdW-DF2": -1.12, "RPBE": -0.68, "ωB97M-V": -1.03}, {"member": "1, (*O)SiF₃, bond to *O (a back bond)", "note": "Its own record lists a doubt. Its path starts after some of the surface's atoms have changed their bonds, whose barrier wasn't calculated.", "r²SCAN+rVV10": -1.18, "HSE06-D3(BJ)": -1.0, "rev-vdW-DF2": -1.01, "RPBE": -0.34, "ωB97M-V": -0.97}], "agreement": {"margin": 0.03, "all methods but CCSD(T) on a cluster and RPBE": {"on_each_member's_sign": {"agree": 2, "disagree": 0}, "on_each_pair's_order": {"agree": 0, "disagree": 0, "too_close_to_tell": 1}}, "all methods": {"on_each_member's_sign": {"agree": 2, "disagree": 0}, "on_each_pair's_order": {"agree": 0, "disagree": 0, "too_close_to_tell": 1}}, "HSE06-D3(BJ) against r²SCAN+rVV10": {"on_each_member's_sign": {"agree": 2, "disagree": 0}, "on_each_pair's_order": {"agree": 0, "disagree": 0, "too_close_to_tell": 1}, "mean_difference": 0.145, "mean_absolute_difference_as_percent_of_the_mean_size": 12.1, "mean_absolute_difference_in_changes_between_members_as_percent_of_their_mean_size": 233.3}, "rev-vdW-DF2 against r²SCAN+rVV10": {"on_each_member's_sign": {"agree": 2, "disagree": 0}, "on_each_pair's_order": {"agree": 0, "disagree": 0, "too_close_to_tell": 1}, "mean_difference": 0.13, "mean_absolute_difference_as_percent_of_the_mean_size": 10.9, "mean_absolute_difference_in_changes_between_members_as_percent_of_their_mean_size": 266.7}, "ωB97M-V against r²SCAN+rVV10": {"on_each_member's_sign": {"agree": 2, "disagree": 0}, "on_each_pair's_order": {"agree": 0, "disagree": 0, "too_close_to_tell": 1}, "mean_difference": 0.195, "mean_absolute_difference_as_percent_of_the_mean_size": 16.3, "mean_absolute_difference_in_changes_between_members_as_percent_of_their_mean_size": 100.0}, "RPBE against r²SCAN+rVV10": {"on_each_member's_sign": {"agree": 2, "disagree": 0}, "on_each_pair's_order": {"agree": 0, "disagree": 0, "too_close_to_tell": 1}, "mean_difference": 0.685, "mean_absolute_difference_as_percent_of_the_mean_size": 57.3, "mean_absolute_difference_in_changes_between_members_as_percent_of_their_mean_size": 1033.3}}}, {"quantity": "the reaction energy, in eV", "methods_and_checks": [{"for": ["0, (*O)₂SiF₂, bond to *O (a back bond)"], "about": "Plane-wave PAW DFT on slabs in the DFT code, with no zero-point terms. A learned potential proposed the structures, r²SCAN+rVV10 converged them, and any other method is a single point on those. Where 17 saddles from the same search were set against experiments, mostly for small molecules on silicon and metals, r²SCAN+rVV10's energy from the gas was off by 0.38 eV on average (70% of their mean size), and too low in 16. Against seven measured activation energies of eliminations from silanes, halodisilanes and germanes in the gas, r²SCAN+rVV10 with zero-point terms was off by 0.18 eV on average (8%), and missed our mark on the changes between like reactions (0.28 eV off, or about 100% of their mean size). On those molecules ωB97M-V (7%) and CCSD(T) (5%) met our marks. The highest step of one atom's removal didn't predict the measured activation energies of eight whole etches of Si and SiO₂, and missed our mark. Three of those, all by halogens or their atoms, had a stage for which no path to a stable product was found, and the other five were off by 0.8 eV on average (about 80%). RPBE has no dispersion term, so can put a state that dispersion binds, as it does a large adsorbed molecule, far too high. The methods' agreement is therefore also counted without it. A value “on a cluster” is a hybrid's on the slab, corrected to the named method on a cluster that is cut from it, and so isn't independent of that hybrid's."}, {"for": ["1, (*O)SiF₃, bond to *O (a back bond)"], "about": "Plane-wave PAW DFT on slabs in the DFT code, with no zero-point terms. A learned potential proposed the structures, r²SCAN+rVV10 converged them, and any other method is a single point on those. Where 17 saddles from the same search were set against experiments, mostly for small molecules on silicon and metals, r²SCAN+rVV10's energy from the gas was off by 0.38 eV on average (70% of their mean size), and too low in 16. Against seven measured activation energies of eliminations from silanes, halodisilanes and germanes in the gas, r²SCAN+rVV10 with zero-point terms was off by 0.18 eV on average (8%), and missed our mark on the changes between like reactions (0.28 eV off, or about 100% of their mean size). On those molecules ωB97M-V (7%) and CCSD(T) (5%) met our marks. The highest step of one atom's removal didn't predict the measured activation energies of eight whole etches of Si and SiO₂, and missed our mark. Three of those, all by halogens or their atoms, had a stage for which no path to a stable product was found, and the other five were off by 0.8 eV on average (about 80%). RPBE has no dispersion term, so can put a state that dispersion binds, as it does a large adsorbed molecule, far too high. The methods' agreement is therefore also counted without it."}], "members": [{"member": "0, (*O)₂SiF₂, bond to *O (a back bond)", "r²SCAN+rVV10": -0.45, "CCSD(T) on a cluster": -0.31, "HSE06-D3(BJ)": -0.27, "rev-vdW-DF2": -0.29, "RPBE": 0.08, "ωB97M-V": -0.37}, {"member": "1, (*O)SiF₃, bond to *O (a back bond)", "note": "Its own record lists a doubt. Its path starts after some of the surface's atoms have changed their bonds, whose barrier wasn't calculated.", "r²SCAN+rVV10": -0.22, "HSE06-D3(BJ)": -0.24, "rev-vdW-DF2": -0.38, "RPBE": -1.08, "ωB97M-V": -0.17}], "agreement": {"margin": 0.03, "all methods but CCSD(T) on a cluster and RPBE": {"on_each_member's_sign": {"agree": 2, "disagree": 0}, "on_each_pair's_order": {"agree": 0, "disagree": 1}}, "all methods": {"on_each_member's_sign": {"agree": 1, "disagree": 1}, "on_each_pair's_order": {"agree": 0, "disagree": 1}}, "HSE06-D3(BJ) against r²SCAN+rVV10": {"on_each_member's_sign": {"agree": 2, "disagree": 0}, "on_each_pair's_order": {"agree": 0, "disagree": 0, "too_close_to_tell": 1}, "mean_difference": 0.08, "mean_absolute_difference_as_percent_of_the_mean_size": 29.9, "mean_absolute_difference_in_changes_between_members_as_percent_of_their_mean_size": 87.0}, "rev-vdW-DF2 against r²SCAN+rVV10": {"on_each_member's_sign": {"agree": 2, "disagree": 0}, "on_each_pair's_order": {"agree": 0, "disagree": 1}, "mean_difference": 0.0, "mean_absolute_difference_as_percent_of_the_mean_size": 47.8, "mean_absolute_difference_in_changes_between_members_as_percent_of_their_mean_size": 139.1}, "ωB97M-V against r²SCAN+rVV10": {"on_each_member's_sign": {"agree": 2, "disagree": 0}, "on_each_pair's_order": {"agree": 1, "disagree": 0}, "mean_difference": 0.065, "mean_absolute_difference_as_percent_of_the_mean_size": 19.4, "mean_absolute_difference_in_changes_between_members_as_percent_of_their_mean_size": 13.0}, "RPBE against r²SCAN+rVV10": {"on_each_member's_sign": {"agree": 1, "disagree": 1}, "on_each_pair's_order": {"agree": 0, "disagree": 1}, "mean_difference": -0.165, "mean_absolute_difference_as_percent_of_the_mean_size": 207.5, "mean_absolute_difference_in_changes_between_members_as_percent_of_their_mean_size": 604.3}}}]}